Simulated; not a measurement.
{"subject": "A step of wet etching: the Ge–Si bond of Ge(SiH₃)₂(OH)–SiH₃, attacked in water by ClO⁻, as an oxidant, with 3 further water molecules", "context": "The cluster is a free molecule that stands for one site of SiGe, with no lattice to hold it. The etchant is met in alkaline hypochlorite. Clusters and etchants are crossed systematically, so this needn't be a workable etch, and one step's rate isn't a film's etch rate.", "cluster_smiles": "[OH][Ge:1]([SiH3])([SiH3])[SiH3:2]", "etchant_smiles": "[O-:3][Cl:4]", "numbered_atoms": "1 is the centre, 2 leaves it, and 3 or an atom like it attacks, and parts from 4. Protons on N, O, S and halogens are free to move, so the names are of the starting forms.", "total_charge": -1, "method": {"search": "A learned potential (OrbMol-v2), with a correction for the solvent that we fitted to DFT, searched at random for the complexes, intermediates and saddles, with protons passing directly or by way of the other molecules. It kept only paths on which the named etchant breaks the named bond, though a water may bind the centre too, and which leave the cluster's other bonds whole. So an attack by another of the molecules, on another bond or on a capping group may be faster. Most of that search ran on a quicker network that we taught to copy the potential, which then refined the lowest. All structures are closed shells, so no path by way of radicals, or of the solid's own electrons and holes, was searched.", "structures_and_vibrations": "B3LYP-D4 in PySCF, in a C-PCM continuum of water with SMD's radii (but at least 2 Å for metals), then converged the lowest candidates, followed each saddle downhill to both its ends by relaxations in short steps, and gave the vibrations, by differences of its forces. Its basis is def2-SVP on H to F, and def2-TZVP on heavier atoms without the main groups' f functions, with diffuse functions on N, chalcogens and halogens. Every structure, vibration and energy here is from DFT or beyond. ", "energies": "Final energies are single points by PySCF, in the def2-TZVPD basis with density fitting, in SMD's continuum of water at 25 °C, with SMD18's radii for Br and I and at least 2 Å for each metal. Elements past Kr have def2's scalar-relativistic core potentials, and there is no other relativity, no spin–orbit coupling and no counterpoise correction. The second continuum is C-PCM, with 1.2 times the van der Waals radii (1.32 Å for H, and at least 2.4 Å for metals) and no surface tensions. The values in a vacuum are on the same structures. There most ions with two or more negative charges don't bind their last electrons, which only the basis holds in. CCSD(T) is a composite estimate of its basis limit in a vacuum, with ωB97M-V's solvation energy added: Hartree–Fock in quadruple zeta, MP2's correlation extrapolated from triple and quadruple zeta (both by PySCF), and Psi4's DLPNO-CCSD(T) less its local MP2 in triple zeta, with its normal cut-offs, but for a tight one on pairs and looser ones on triples. The bases are jun-cc-pV(n+d)Z for H, B to F and Al to Cl, cc-pwCVnZ for the d block, and aug-cc-pwCVnZ less its highest diffuse shell for the heavier p block, with core potentials from Cu on. The d block's outer cores and the heavier p block's d shells are correlated, and other cores are frozen. On 14 small reactions of ours, the local approximation was 0.014 eV (0.6% of their mean size) from canonical CCSD(T) on average, and at most 0.04 eV (3%), and bound every complex a little too weakly.", "charges_and_bond_orders": "Charges, Wiberg's bond orders (both in intrinsic atomic orbitals) and frontier levels are ωB97M-V's in SMD. Atoms are numbered by their lines in that point's own structure, and angles are in degrees.", "free_energies": "A free energy adds to each method's energy the zero-point and thermal terms of a rigid rotor and harmonic oscillator, with Grimme's free-rotor entropy for soft modes, at 1 mol/L. Each state is the lowest arrangement that was found for it, with no symmetry number or entropy of conformers, so values are for one bond. Changes of conformer and of hydrogen bonds, the moves of protons away from an intermediate's centre or within the reactants' and products' complexes, and a metal's uptake of water are all taken to be fast.", "barriers_and_rates": "The barrier is the largest rise in free energy along the path, from the separate reactants, their complex, or any intermediate that is reached before that rise's top. B3LYP-D4, with estimated thermal terms, judges which minima off the path are so reached. But where such a minimum seemed deep enough to raise the barrier, and its way in lay within about 30 kJ/mol of that top, ωB97M-V at 25 °C settles it for all methods. Every method's barrier is along the path that is lowest by ωB97M-V, which needn't be its own lowest. Rates are Eyring's, with no tunnelling or recrossing. The continuum is that of pure water at 25 °C at every temperature, which is a rough stand-in for a hot or concentrated bath, and its own entropy is counted in the energy. Bringing molecules together costs a gas's entropy here, so a barrier from the separate reactants probably grows too fast with temperature, by roughly 15 kJ/mol in 100 K, and these rates give no reliable activation energy."}, "known_errors": "These calculations missed their check against measurements, in every method. On 31 measured rates of molecules in water, ωB97M-V's barriers are 13 kJ/mol (17%) off on average, which is over a hundredfold in rate. It orders 49 of 53 clearly different pairs of molecules' rates rightly, but its differences are about as far off as the measured ones are large. Against 19 etch rates of Si, Ge and their compounds, each taken as one site's barrier, it's 27 kJ/mol (30%) off, and orders only 16 of 21 clear pairs rightly, so it doesn't predict selectivities. Its 22 activation energies are 30 kJ/mol (51%) too low on average. No molecule tested an oxidation, fluoride's attack on Si, or any bond of Si or Ge but Si–O, and nothing tested HfO₂, ZrO₂, a low-k film or any III–V compound but AlN. For bonds of Ge, ωB97M-V rightly makes SiGe slower than Si in TMAH, but with a barrier 40 kJ/mol (46%) too high. That of Ge in H₂O₂ is 57 (83%) too high, which wrongly makes it slower than Si there, though it really etches far faster. The products' complex is the lowest oxidised form that was found, which may lie further steps beyond the last saddle. The search sought only the transfer of the oxidant's O, and not of its Cl, which may be much faster. In our own tests, three new searches in place of the one, with an earlier and less thorough way of following them up, moved 102 barriers by 4 kJ/mol (6%) on average, 13 of them by over 10, and by at most 26. Converging and vibrating the structures again in a triple-zeta basis on every atom moved 21 smaller cases' barriers by 1.2 kJ/mol (1.4%) on average, and by at most 4. The forces leave out the grid's response. Adding it, on a finer grid, moved 34 structures' free energies by 0.3 kJ/mol on average (0.4% of a typical barrier), and by at most 3.", "separate_reactants": {"about": "The zero of every level is the cluster alone at 1 mol/L, and the etchant together with its waters at 1 mol/L, each in the continuum.", "cluster": {"centre": "Ge2", "centre's_charge": 0.33, "centre's_neighbours": [{"atoms": "Ge2–Si5", "group": "SiH₃, which leaves", "length_ang": 2.404, "bond_order": 0.96, "charge": 0.42}, {"atoms": "Ge2–O1", "group": "OH", "length_ang": 1.852, "bond_order": 0.73, "charge": -0.89, "hydrogen_bonds_accepted": 0, "angle_from_the_leaving_atom": 107}, {"atoms": "Ge2–Si3", "group": "SiH₃", "length_ang": 2.396, "bond_order": 0.97, "charge": 0.44, "angle_from_the_leaving_atom": 113}, {"atoms": "Ge2–Si4", "group": "SiH₃", "length_ang": 2.404, "bond_order": 0.96, "charge": 0.42, "angle_from_the_leaving_atom": 113}], "highest_filled_eV": -9.252, "lowest_empty_eV": 0.746}, "etchant_with_its_waters": {"molecules": "OCl⁻ + 3 H₂O", "highest_filled_eV": -9.177, "imaginary_modes_counted_as_real_per_cm": ["35i"]}}, "mechanism": "oxidation in several steps", "lowest_path_found": [{"point": "the reactants' complex", "molecules": "GeSi₃H₁₀O + OCl⁻ + 3 H₂O", "free_energy_at_25_C_kJ_per_mol": {"ωB97M-V": 20.7, "PBE0-D3(BJ)": 17.7, "r²SCAN-D4": 15.2, "LC-ωPBE-D3(BJ)": 22.2, "ωB97M-V in C-PCM": 20.9}, "energy_without_thermal_terms_by_ωB97M-V_kJ_per_mol": -44.2, "centre": "Ge2", "centre's_charge": 0.32, "centre's_neighbours": [{"atoms": "Ge2–Si5", "group": "SiH₃, which leaves", "length_ang": 2.402, "bond_order": 0.96, "charge": 0.43}, {"atoms": "Ge2–O1", "group": "OH", "length_ang": 1.839, "bond_order": 0.75, "charge": -0.87, "hydrogen_bonds_accepted": 1, "angle_from_the_leaving_atom": 108}, {"atoms": "Ge2–Si3", "group": "SiH₃", "length_ang": 2.396, "bond_order": 0.97, "charge": 0.44, "angle_from_the_leaving_atom": 112}, {"atoms": "Ge2–Si4", "group": "SiH₃", "length_ang": 2.41, "bond_order": 0.96, "charge": 0.41, "angle_from_the_leaving_atom": 114}], "imaginary_modes_counted_as_real_per_cm": ["8i"]}, {"point": "saddle 1", "what": "Between the two ends of its descents, Si5–O6 forms.", "unstable_mode_per_cm": "76i", "that_mode_mostly_changes": ["Si5–O6"], "free_energy_at_25_C_kJ_per_mol": {"ωB97M-V": 38.5, "PBE0-D3(BJ)": 39.1, "r²SCAN-D4": 33.9, "LC-ωPBE-D3(BJ)": 44.1, "ωB97M-V in C-PCM": 33.0}, "energy_without_thermal_terms_by_ωB97M-V_kJ_per_mol": -41.0, "centre": "Ge2", "centre's_charge": 0.3, "centre's_neighbours": [{"atoms": "Ge2–Si5", "group": "SiH₃(O), which leaves", "length_ang": 2.403, "bond_order": 0.94, "charge": 0.46}, {"atoms": "Ge2–O1", "group": "OH", "length_ang": 1.85, "bond_order": 0.72, "charge": -0.85, "hydrogen_bonds_accepted": 1, "angle_from_the_leaving_atom": 118}, {"atoms": "Ge2–Si3", "group": "SiH₃", "length_ang": 2.401, "bond_order": 0.98, "charge": 0.42, "angle_from_the_leaving_atom": 111}, {"atoms": "Ge2–Si4", "group": "SiH₃", "length_ang": 2.406, "bond_order": 0.96, "charge": 0.41, "angle_from_the_leaving_atom": 109}], "other_changing_bonds": [{"atoms": "Si5–O6", "length_ang": 2.373, "bond_order": 0.15}]}, {"point": "intermediate 1", "what": "an intermediate with the bond whole", "molecules": "GeSi₃H₁₀O₂Cl⁻ + 3 H₂O", "free_energy_at_25_C_kJ_per_mol": {"ωB97M-V": 29.8, "PBE0-D3(BJ)": 28.6, "r²SCAN-D4": 17.2, "LC-ωPBE-D3(BJ)": 41.7, "ωB97M-V in C-PCM": 22.9}, "energy_without_thermal_terms_by_ωB97M-V_kJ_per_mol": -46.4, "centre": "Ge2", "centre's_charge": 0.26, "centre's_neighbours": [{"atoms": "Ge2–Si5", "group": "SiH₃(O), which leaves", "length_ang": 2.427, "bond_order": 0.85, "charge": 0.57}, {"atoms": "Ge2–O1", "group": "OH", "length_ang": 1.868, "bond_order": 0.69, "charge": -0.85, "hydrogen_bonds_accepted": 1, "angle_from_the_leaving_atom": 124}, {"atoms": "Ge2–Si3", "group": "SiH₃", "length_ang": 2.408, "bond_order": 0.96, "charge": 0.4, "angle_from_the_leaving_atom": 108}, {"atoms": "Ge2–Si4", "group": "SiH₃", "length_ang": 2.402, "bond_order": 0.98, "charge": 0.41, "angle_from_the_leaving_atom": 110}]}, {"point": "saddle 2", "what": "Between the two ends of its descents, Ge2–O6 forms, Ge2–Si5 breaks and O6–Cl7 breaks.", "unstable_mode_per_cm": "216i", "that_mode_mostly_changes": ["O6–Cl7", "Ge2–O6", "Si5–O6"], "free_energy_at_25_C_kJ_per_mol": {"ωB97M-V": 38.8, "PBE0-D3(BJ)": 32.3, "r²SCAN-D4": 12.1, "LC-ωPBE-D3(BJ)": 58.2, "ωB97M-V in C-PCM": 31.9}, "energy_without_thermal_terms_by_ωB97M-V_kJ_per_mol": -36.0, "centre": "Ge2", "centre's_charge": 0.25, "centre's_neighbours": [{"atoms": "Ge2–Si5", "group": "SiH₃(O), which leaves", "length_ang": 2.463, "bond_order": 0.78, "charge": 0.62}, {"atoms": "Ge2–O1", "group": "OH", "length_ang": 1.87, "bond_order": 0.68, "charge": -0.85, "hydrogen_bonds_accepted": 1, "angle_from_the_leaving_atom": 126}, {"atoms": "Ge2–Si3", "group": "SiH₃", "length_ang": 2.404, "bond_order": 0.97, "charge": 0.41, "angle_from_the_leaving_atom": 109}, {"atoms": "Ge2–Si4", "group": "SiH₃", "length_ang": 2.41, "bond_order": 0.96, "charge": 0.4, "angle_from_the_leaving_atom": 107}, {"atoms": "Ge2–O6", "group": "O(Cl)(Si)", "length_ang": 2.852, "bond_order": 0.09, "charge": -0.69, "hydrogen_bonds_accepted": 2, "angle_from_the_leaving_atom": 40}], "other_changing_bonds": [{"atoms": "Si5–O6", "length_ang": 1.833, "bond_order": 0.41}, {"atoms": "O6–Cl7", "length_ang": 1.816, "bond_order": 0.88}]}, {"point": "the products' complex", "molecules": "GeSi₃H₁₀O₂ + Cl⁻ + 3 H₂O", "free_energy_at_25_C_kJ_per_mol": {"ωB97M-V": -404.1, "PBE0-D3(BJ)": -383.3, "r²SCAN-D4": -395.4, "LC-ωPBE-D3(BJ)": -394.7, "ωB97M-V in C-PCM": -409.6}, "energy_without_thermal_terms_by_ωB97M-V_kJ_per_mol": -484.4, "centre": "Ge2", "centre's_charge": 0.83, "centre's_neighbours": [{"atoms": "Ge2–Si5", "group": "SiH₃(O), which leaves", "length_ang": 3.209, "bond_order": 0, "charge": 1.01}, {"atoms": "Ge2–O1", "group": "OH", "length_ang": 1.813, "bond_order": 0.78, "charge": -0.85, "hydrogen_bonds_accepted": 1}, {"atoms": "Ge2–Si3", "group": "SiH₃", "length_ang": 2.405, "bond_order": 0.94, "charge": 0.43}, {"atoms": "Ge2–Si4", "group": "SiH₃", "length_ang": 2.406, "bond_order": 0.94, "charge": 0.42}, {"atoms": "Ge2–O6", "group": "O(Si)", "length_ang": 1.84, "bond_order": 0.67, "charge": -0.96, "hydrogen_bonds_accepted": 1}]}], "barrier": {"at_25_C_kJ_per_mol": {"ωB97M-V": 38.8, "PBE0-D3(BJ)": 39.1, "r²SCAN-D4": 33.9, "LC-ωPBE-D3(BJ)": 58.2, "ωB97M-V in C-PCM": 33.0}, "range_over_the_methods_kJ_per_mol": 25.2, "that_range_as_percent_of_ωB97M-V's_barrier": 65, "by_ωB97M-V_it_runs": "from the separate reactants to saddle 2", "its_parts_by_ωB97M-V_kJ_per_mol": {"energy_in_a_vacuum": -107.5, "the_continuum": 71.5, "zero_point_energy": 12.9, "thermal_enthalpy": -4.1, "minus_T_times_entropy": 65.9}, "the_same_rise_by_the_structures'_B3LYP-D4_kJ_per_mol": 36.8}, "rates": [{"celsius": 25, "barrier_by_ωB97M-V_kJ_per_mol": 38.8, "log10_of_the_rate_per_second_with_1_mol_per_L_of_etchant": {"ωB97M-V": 6.0, "PBE0-D3(BJ)": 5.9, "r²SCAN-D4": 6.9, "LC-ωPBE-D3(BJ)": 2.6, "ωB97M-V in C-PCM": 7.0}, "log10_of_the_dilute_rate_constant_from_the_separate_reactants_by_ωB97M-V_L_per_mol_s": 6.0}, {"celsius": 80, "barrier_by_ωB97M-V_kJ_per_mol": 50.8, "log10_of_the_rate_per_second_with_1_mol_per_L_of_etchant": {"ωB97M-V": 5.4, "PBE0-D3(BJ)": 5.3, "r²SCAN-D4": 6.0, "LC-ωPBE-D3(BJ)": 2.5, "ωB97M-V in C-PCM": 6.2}}], "another_path": {"mechanism": "oxidation in one step", "points": ["the reactants' complex", {"point": "saddle 3", "what": "Between the two ends of its descents, Ge2–O6 forms, Si5–O6 forms, Ge2–Si5 breaks and O6–Cl7 breaks.", "unstable_mode_per_cm": "53i", "that_mode_mostly_changes": ["Si5–O6"], "free_energy_at_25_C_kJ_per_mol": {"ωB97M-V": 39.2, "PBE0-D3(BJ)": 44.3, "r²SCAN-D4": 38.7, "LC-ωPBE-D3(BJ)": 47.0, "ωB97M-V in C-PCM": 33.0}, "energy_without_thermal_terms_by_ωB97M-V_kJ_per_mol": -35.3, "centre": "Ge2", "centre's_charge": 0.3, "centre's_neighbours": [{"atoms": "Ge2–Si5", "group": "SiH₃(O), which leaves", "length_ang": 2.385, "bond_order": 0.93, "charge": 0.49}, {"atoms": "Ge2–O1", "group": "OH", "length_ang": 1.887, "bond_order": 0.65, "charge": -0.87, "hydrogen_bonds_accepted": 1, "angle_from_the_leaving_atom": 109}, {"atoms": "Ge2–Si3", "group": "SiH₃", "length_ang": 2.391, "bond_order": 0.97, "charge": 0.43, "angle_from_the_leaving_atom": 124}, {"atoms": "Ge2–Si4", "group": "SiH₃", "length_ang": 2.405, "bond_order": 0.97, "charge": 0.41, "angle_from_the_leaving_atom": 109}, {"atoms": "Ge2–O6", "group": "O(Cl)(Si)", "length_ang": 2.696, "bond_order": 0.09, "charge": -0.76, "hydrogen_bonds_accepted": 1, "angle_from_the_leaving_atom": 55}], "other_changing_bonds": [{"atoms": "Si5–O6", "length_ang": 2.344, "bond_order": 0.15}]}, "the products' complex"], "barrier_at_25_C_kJ_per_mol": {"ωB97M-V": 39.2, "PBE0-D3(BJ)": 44.3, "r²SCAN-D4": 38.7, "LC-ωPBE-D3(BJ)": 47.0, "ωB97M-V in C-PCM": 33.0}}, "net_reaction": {"about": "That bond's reaction with the neutral reagent, between separate molecules in the continuum with no explicit water, each at 1 mol/L but for water, which is pure. The path's own products may differ from these, as by taking up water. Against eight measured equilibria, ωB97M-V's net reactions are 28 kJ/mol (109%) too favourable for the four in which HF replaces a borate's OH, and 6 (47%) off on average for the rest.", "smiles": "OCl + [OH][Ge]([SiH3])([SiH3])[SiH3] >> Cl + [OH][Ge]([SiH3])([SiH3])[O][SiH3]", "free_energy_at_25_C_kJ_per_mol": {"ωB97M-V": -355.9, "PBE0-D3(BJ)": -334.2, "r²SCAN-D4": -348.9, "LC-ωPBE-D3(BJ)": -352.2, "CCSD(T)": -356.3, "ωB97M-V in C-PCM": -358.9}, "energy_without_thermal_terms_by_ωB97M-V_kJ_per_mol": -360.9}, "other_saddles_or_held_points": {"about": "These are the structures' own B3LYP-D4 energies, with no thermal terms, above the reactants' complex. None is on the paths above.", "list": [{"between": ["intermediate 1", "an adduct"], "is_a_saddle": true, "energy_kJ_per_mol": 20.9, "changing_bonds_ang": ["Ge–O 2.68", "Si–O 2.33"]}, {"between": ["the products' complex", "an adduct"], "is_a_saddle": true, "energy_kJ_per_mol": 21.0, "changing_bonds_ang": ["Ge–Si 2.38", "Si–O 2.27"]}, {"between": ["the reactants' complex", "an adduct"], "is_a_saddle": false, "energy_kJ_per_mol": 24.1, "changing_bonds_ang": ["Ge–O 3.46"]}]}, "starts_in_the_search": 9108, "series": ["Ge–SiH₃, with OH or SiH₃ on the centre, in which what changes is the number of SiH₃ groups on the centre", "Ge(OH)–SiH₃, with SiH₃ or GeH₃ on the centre, in which what changes is the number of GeH₃ groups on the centre", "M(OH) with three M′H₃ groups, one of which leaves, in which what changes is the elements M and M′", "Ge(SiH₃)₂(OH)–SiH₃ with each etchant"], "structures_ang": {"the separate cluster": ["O 1.787 0.954 -0.810", "Ge 0.280 0.121 -0.129", "Si 0.754 -2.191 -0.544", "Si 0.159 0.656 2.212", "Si -1.613 0.937 -1.366", "H 1.730 1.917 -0.717", "H 2.006 -2.586 0.151", "H -0.370 -3.017 -0.034", "H 0.911 -2.425 -2.002", "H 1.381 0.179 2.909", "H 0.044 2.127 2.390", "H -1.032 0.000 2.812", "H -1.741 2.407 -1.185", "H -2.851 0.278 -0.875", "H -1.443 0.642 -2.812"], "the reactants' complex": ["O -1.368 0.268 0.515", "Ge -0.486 0.737 -1.029", "Si -2.238 0.786 -2.663", "Si 1.134 -0.986 -1.496", "Si 0.489 2.904 -0.679", "O 0.454 -0.217 2.351", "Cl 0.050 0.480 3.849", "O -1.939 -2.456 0.436", "O 2.934 0.476 1.682", "O 0.075 -2.835 2.377", "H -0.699 0.129 1.255", "H -3.253 1.813 -2.312", "H -2.900 -0.542 -2.733", "H -1.664 1.111 -3.995", "H 0.560 -1.994 -2.427", "H 2.342 -0.396 -2.129", "H 1.525 -1.667 -0.237", "H 1.144 3.365 -1.931", "H -0.567 3.878 -0.300", "H 1.505 2.863 0.405", "H -1.840 -1.476 0.406", "H -1.252 -2.719 1.088", "H 2.855 1.315 1.206", "H 1.996 0.240 1.934", "H 0.884 -3.228 2.017", "H 0.260 -1.848 2.408"], "saddle 1": ["O -1.374 -0.396 -0.914", "Ge 0.452 -0.096 -0.941", "Si 1.388 -2.289 -0.658", "Si 0.886 0.707 -3.167", "Si 1.375 1.466 0.634", "O -0.661 1.202 1.824", "Cl -0.688 2.230 3.180", "O -0.491 -1.260 2.823", "O -2.527 1.895 0.115", "O -2.071 -2.408 0.815", "H -1.858 0.427 -0.667", "H 1.361 -2.712 0.766", "H 0.643 -3.285 -1.470", "H 2.804 -2.268 -1.115", "H 2.348 0.800 -3.422", "H 0.290 -0.210 -4.176", "H 0.290 2.056 -3.358", "H 0.881 2.863 0.606", "H 1.866 0.973 1.943", "H 2.681 1.597 -0.132", "H 0.419 -1.552 2.663", "H -0.533 -0.333 2.448", "H -2.224 2.692 -0.344", "H -1.829 1.715 0.817", "H -1.891 -1.705 0.146", "H -1.538 -2.107 1.585"], "intermediate 1": ["O -0.982 -1.217 -0.462", "Ge 0.076 0.268 -0.869", "Si 0.977 -0.286 -3.032", "Si -1.562 2.008 -1.110", "Si 1.907 1.033 0.527", "O 1.364 -0.339 1.745", "Cl 2.323 -0.511 3.193", "O 0.848 -2.862 0.857", "O -3.005 -0.817 1.244", "O -1.102 0.385 2.925", "H -0.416 -1.925 -0.079", "H 1.885 -1.461 -2.923", "H -0.116 -0.643 -3.978", "H 1.747 0.841 -3.621", "H -2.674 1.566 -1.993", "H -2.137 2.389 0.207", "H -0.935 3.212 -1.715", "H 2.077 2.055 -0.633", "H 3.271 0.440 0.406", "H 1.760 2.060 1.601", "H 1.139 -1.981 1.201", "H 1.569 -3.156 0.280", "H -2.295 -0.980 0.564", "H -3.626 -0.205 0.823", "H -1.818 0.006 2.370", "H -0.274 0.120 2.471"], "saddle 2": ["O -1.229 1.064 0.250", "Ge -0.493 -0.366 -0.704", "Si -1.546 -2.257 0.341", "Si -1.385 -0.038 -2.920", "Si 1.910 -0.835 -0.978", "O 2.050 0.606 0.147", "Cl 3.724 1.150 0.591", "O 0.737 3.012 -0.213", "O -1.427 0.738 2.901", "O 1.244 -0.119 2.790", "H -0.678 1.866 0.111", "H -2.998 -1.996 0.537", "H -0.942 -2.541 1.669", "H -1.397 -3.463 -0.513", "H -0.916 1.267 -3.460", "H -0.960 -1.111 -3.856", "H -2.873 -0.011 -2.889", "H 2.722 -1.730 -0.100", "H 2.698 -0.222 -2.087", "H 1.280 -1.975 -1.824", "H 1.301 2.212 -0.094", "H 0.917 3.564 0.564", "H -2.088 0.049 3.064", "H -1.420 0.865 1.912", "H 0.301 0.136 2.891", "H 1.469 0.136 1.871"], "the products' complex": ["O -1.011 0.009 1.347", "Ge 0.514 -0.826 0.835", "Si 0.045 -2.961 -0.167", "Si 2.010 -0.545 2.699", "Si 2.176 1.469 -0.671", "O 1.136 0.193 -0.565", "Cl -2.783 2.167 -2.035", "O -3.122 -0.427 -0.316", "O -0.538 0.054 -2.832", "O -1.119 2.729 0.647", "H -1.780 -0.200 0.754", "H 1.267 -3.431 -0.865", "H -0.331 -3.921 0.899", "H -1.071 -2.809 -1.132", "H 3.409 -0.608 2.209", "H 1.763 -1.643 3.665", "H 1.750 0.766 3.343", "H 2.449 2.019 0.682", "H 1.576 2.520 -1.527", "H 3.458 1.028 -1.275", "H -2.915 -1.166 -0.909", "H -3.075 0.374 -0.893", "H -1.228 0.720 -2.623", "H 0.045 0.062 -2.045", "H -1.012 1.807 0.966", "H -1.612 2.622 -0.195"], "saddle 3": ["O -2.083 0.173 -1.516", "Ge -0.244 0.350 -1.131", "Si 0.365 -1.952 -0.916", "Si 0.738 1.218 -3.148", "Si 0.031 1.956 0.610", "O 1.921 0.578 0.457", "Cl 3.471 1.284 0.484", "O -1.218 -1.087 2.778", "O 1.523 -0.897 2.593", "O -3.006 -1.357 0.619", "H -2.517 1.040 -1.548", "H 0.226 -2.480 0.462", "H -0.501 -2.764 -1.814", "H 1.774 -2.122 -1.355", "H 2.214 1.310 -3.000", "H 0.437 0.344 -4.315", "H 0.212 2.578 -3.446", "H 0.070 1.530 2.028", "H 1.011 3.021 0.281", "H -1.286 2.703 0.549", "H -0.234 -1.021 2.687", "H -1.469 -0.292 3.272", "H 1.727 -0.347 1.772", "H 1.900 -1.770 2.411", "H -2.732 -0.779 -0.130", "H -2.328 -1.219 1.317"]}, "run_times": ["search by a learned potential (OrbMol-v2) plus a model of solvation (26 atoms): 760 s on 32 vCPUs (AMD EPYC).", "convergence of saddles, with the descents to their ends, by B3LYP-D4 in C-PCM water, in PySCF, 6 runs (26 atoms): 530 to 1,888 s each on 8 vCPUs (AMD EPYC, Intel Xeon).", "relaxation of the lowest candidates by B3LYP-D4 in C-PCM water, in PySCF, 4 runs (16 to 26 atoms): 183 to 669 s each on 8 vCPUs (AMD EPYC, Intel Xeon).", "vibrations by B3LYP-D4 in C-PCM water, in PySCF, 6 runs (26 atoms): 498 to 1,315 s each on 32 vCPUs (AMD EPYC, Intel Xeon).", "def2-TZVPD single points in PySCF, in four functionals in SMD water, and in ωB97M-V also in C-PCM and a vacuum, 16 runs (2 to 26 atoms): 9 to 1,522 s each on 4 vCPUs (AMD EPYC, Intel Xeon).", "search by a learned potential (OrbMol-v2) plus a model of solvation, 3 runs (11 to 16 atoms): 30 to 164 s each on 16 vCPUs (AMD EPYC).", "relaxation of the lowest candidates by B3LYP-D4 in C-PCM water, in PySCF, 4 runs (2 to 15 atoms): 16 to 142 s each on 4 vCPUs (AMD EPYC, Intel Xeon).", "vibrations by B3LYP-D4 in C-PCM water, in PySCF, 2 runs (15 to 16 atoms): 193 to 218 s each on 16 vCPUs (AMD EPYC).", "vibrations by B3LYP-D4 in C-PCM water, in PySCF, 3 runs (2 to 11 atoms): 7 to 135 s each on 4 vCPUs (AMD EPYC).", "search by a learned potential (OrbMol-v2) plus a model of solvation, 2 runs (2 to 3 atoms): 9 to 51 s each on 4 vCPUs (AMD EPYC)."]}